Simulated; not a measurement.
{"formula": "ScSiSe3", "space_group": "R-3", "property": "Seebeck coefficient against doping and temperature", "of": {"carriers": "electrons"}, "method": {"name": "Boltzmann equation at a constant relaxation time, on r²SCAN's bands with spin–orbit coupling and without rVV10", "program": "The DFT code and BoltzTraP2 26.3.1"}, "notes": ["BoltzTraP2 interpolated the bands from 214 k-points that symmetry leaves distinct, and misses further points near the edges by about 1 meV.", "Each mass is that of one parabolic band with as many electrons and the same conductivity or Seebeck coefficient.", "While one sign of carrier conducts, the coefficient depends on how the relaxation time changes with energy, and not on its length. The second set of values has scattering in proportion to the density of states, which in doped crystals missed measurements by more, nearly always falling short, and sometimes had the wrong sign.", "The highest power factor is sought among the dopings of 10¹⁷ to 10²¹ per cm³ that give the coefficient the carriers' own sign, and leave the Fermi level within 0.5 eV of the gap.", "Doping only moves the Fermi level in the static crystal's bands, which is crude at 10²¹ per cm³. Phonon drag and polarons are left out, and whether the crystal can be so doped or so heated isn't calculated.", "The remaining notes are on the crystal's structure and ground state.", "The gap in r²SCAN+rVV10 is typically 20 to 30% too narrow, by our tests."], "caution": "Some of these results are doubtful; see the notes after them.", "values": {"net_doping_per_cm3": [1e+18, 1e+19, 1e+20, 1e+21], "seebeck_coefficient_microvolt_per_K": {"300 K": [-630, -432, -235, -68], "600 K": [-699, -500, -303, -117], "900 K": [-729, -536, -338, -143]}, "seebeck_coefficient_with_scattering_by_density_of_states_microvolt_per_K": {"300 K": [-614, -416, -218, -41], "600 K": [-681, -483, -286, -112], "900 K": [-729, -533, -336, -156]}, "seebeck_coefficient_by_axis_microvolt_per_K": {"a": {"300 K": [-630, -432, -235, -68], "600 K": [-699, -500, -303, -117], "900 K": [-731, -536, -338, -143]}, "c": {"300 K": [-627, -429, -231, -49], "600 K": [-679, -480, -282, -82], "900 K": [-68, -500, -311, -113]}}, "conductivity_over_relaxation_time_1e18_per_ohm_m_s": {"300 K": [0.028, 0.28, 2.8, 24], "600 K": [0.025, 0.25, 2.5, 22], "900 K": [0.023, 0.23, 2.3, 21]}, "conductivity_over_relaxation_time_by_axis_1e18_per_ohm_m_s": {"a": {"300 K": [0.042, 0.42, 4.2, 36], "600 K": [0.038, 0.38, 3.7, 34], "900 K": [0.035, 0.34, 3.4, 31]}, "c": {"300 K": [0.00018, 0.0018, 0.018, 0.14], "600 K": [0.00015, 0.0015, 0.015, 0.11], "900 K": [0.00018, 0.0012, 0.012, 0.095]}}, "undoped_seebeck_coefficient_microvolt_per_K": {"900 K": -440}, "undoped_seebeck_coefficient_with_scattering_by_density_of_states_microvolt_per_K": {"900 K": -714}, "undoped_seebeck_coefficient_by_axis_microvolt_per_K": {"a": {"900 K": -571}, "c": {"900 K": 957}}, "undoped_conductivity_over_relaxation_time_1e18_per_ohm_m_s": {"900 K": 0.0028}, "undoped_conductivity_over_relaxation_time_by_axis_1e18_per_ohm_m_s": {"a": {"900 K": 0.0038}, "c": {"900 K": 0.00071}}, "undoped_carriers_of_each_sign_per_cm3": {"900 K": 9e+16}, "fermi_level_above_the_conduction_band_bottom_eV": {"300 K": [-0.14, -0.08, -0.01, 0.11], "600 K": [-0.32, -0.2, -0.07, 0.09], "900 K": [-0.51, -0.33, -0.15, 0.07]}, "conductivity_mass_in_electron_masses": {"300 K": [1.0, 1.0, 1.0, 1.2], "600 K": [1.1, 1.1, 1.1, 1.3], "900 K": [1.2, 1.2, 1.2, 1.3]}, "seebeck_mass_in_electron_masses": {"300 K": [2.9, 2.9, 2.8, 2.3], "600 K": [2.5, 2.5, 2.4, 2.2], "900 K": [2.2, 2.2, 2.1, 1.9]}, "highest_power_factor_over_relaxation_time_1e10_W_per_m_K2_s": {"300 K": 17, "600 K": 34, "900 K": 45}, "doping_at_that_power_factor_per_cm3": {"300 K": 2e+20, "600 K": 5e+20, "900 K": 7e+20}, "seebeck_coefficient_at_that_power_factor_microvolt_per_K": {"300 K": -168, "600 K": -169, "900 K": -178}, "gap_of_these_bands_eV": 1.47}, "structure": {"cell": {"a": 6.492, "c": 19.977}, "sites": [["Sc", "6c", 0, 0, 0.1664], ["Si", "6c", 0, 0, 0.4437], ["Se", "18f", -0.0004, 0.34, 0.5857]], "relaxed_in": "r²SCAN+rVV10", "starting_structure": "a guess, made by putting other elements into another crystal's structure, and relaxing or resizing it with learned potentials"}, "ground_state": {"method": "r²SCAN+rVV10", "program": "dft", "energy_above_hull_meV_per_atom": 0, "magnetic_order": "none"}, "notes_on_the_results": {"notes": ["The bands have a gap of 1.47 eV, against a gap of 1.48 eV without spin–orbit coupling.", "Within 0.3 eV of their bottom, the conduction bands have minima at a point near k = (0.65, −0.32, 0.51) (2 valleys). Here k is in the reciprocal axes of the conventional cell. Valleys with a barrier of under 15 meV between them count as one.", "The undoped values hang on the gap, and the coefficient above all on the assumption that electrons and holes have the same relaxation time. At 900 K they hold only for a perfect crystal, since a real one's defects can outnumber so few carriers. At 300 and 600 K the gap is too wide for the sums to give them.", "The values without an axis are for grains of all orientations side by side. It can conduct under 5% as well along c as it does at best, so the coefficient there is of little use, and a few carriers of the other sign can set it."], "on_the_method": {"known_error": "In our only tests with gaps over 1 eV in r²SCAN, on three oxides and TiCoSb, whose gaps reach 2.2 eV, it fell short of all 14 measured coefficients, typically by a third."}}, "run_times": {"this_property": ["r²SCAN single point, 2 runs (10 atoms): 7 s (50 k-points) and 13 s (196 k-points) on 4 vCPUs (AMD EPYC).", "r²SCAN single point with band energies, 3 runs (10 atoms, 50 k-points): from 10 s (bands at 15 k-points) to 16 s (bands at 65 k-points) on 4 vCPUs (AMD EPYC), summing to 41 s.", "r²SCAN+SOC single point with band energies, 3 runs (10 atoms, 50 k-points): from 12 s (bands at 13 k-points) to 41 s (bands at 206 k-points) on 16 vCPUs (AMD EPYC), summing to 67 s.", "BoltzTraP2, band interpolation and Boltzmann transport (10 atoms, 9 bands, 214 irreducible k-points): 6 s on 4 vCPUs (AMD EPYC).", "BoltzTraP2, band interpolation and search for valleys (10 atoms, 9 bands, 214 irreducible k-points): 3 s on 4 vCPUs (AMD EPYC).", "Together these used 23 vCPU-minutes."]}}